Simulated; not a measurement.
{"formula": "CuCdAlTe3", "space_group": "Cm", "property": "large polarons", "method": {"name": "r²SCAN+rVV10, by Fröhlich's model and Feynman's solution of it, from the band masses, the Born charges and the vibrations at Γ, with the response to a field in r²SCAN", "program": "dft", "known_error": "In our tests on six simple semiconductors and halides, the electrons' coupling lay within 20% of the value that follows from measurements in five (listed by Devreese, arXiv:cond-mat/0004497) and was half of it in CuCl (whose measured phonon we took from memory), and holes, edges of d or f bands and compounds of Pb, Bi or Po weren't tested."}, "notes": ["Spin–orbit coupling is left out. Where an edge is made of the levels of Te, other than s levels, it can change that carrier's mass severalfold, and the other values change with the mass.", "Masses are in electron masses, at the polar phonons' energy from each band edge, and α is the Fröhlich coupling. The model leaves out short-range forces, which can trap a carrier whatever its α.", "The remaining notes are on the crystal's structure and ground state.", "r²SCAN+rVV10 puts Cu's and Ag's filled d levels too high, so such a compound's gap is typically 0.6 to 1.1 eV too narrow, and can close."], "caution": "Some of these results are doubtful; see the notes after them.", "structure": {"cell": {"a": 14.451, "b": 4.342, "c": 6.21, "beta": 115.33}, "sites": [["Cu", "2a", 0, 0, 0], ["Cd", "2a", 0.3326, 0, 0.3168], ["Al", "2a", 0.6598, 0, 0.6341], ["Te", "2a", 0.1513, 0, 0.8802], ["Te", "2a", 0.5046, 0, 0.2199], ["Te", "2a", 0.8347, 0, 0.606]], "relaxed_in": "r²SCAN+rVV10", "starting_structure": "a calculated one, made by putting other elements into a structure from the Materials Project or the Crystallography Open Database and relaxing it with the learned potential PET-OMat"}, "values": {"electron_frohlich_coupling": 0.214, "electron_polaron_binding_meV": 5.2, "electron_polaron_mass_m_e": 0.14, "hole_frohlich_coupling": 0.426, "hole_polaron_binding_meV": 10, "hole_polaron_mass_m_e": 0.41, "mean_longitudinal_polar_phonon_meV": 24}, "ground_state": {"method": "r²SCAN+rVV10", "program": "dft", "energy_above_hull_meV_per_atom": 16, "magnetic_order": "none"}, "notes_on_the_results": {"notes": ["ε∞ is 8.42 and ε₀ is 10.6, and 1/ε∞ − 1/ε₀, as a mean over directions, is 0.0245. The longitudinal polar modes that screen most lie between 16 and 42 meV.", "Electrons, at Γ: the conductivity mass is 0.13, and α uses ⟨√m⟩² = 0.13. Summed over the polar modes, α is 0.21, and with a mean phonon of 24 meV the length √(ħ/2mω) is 35.2 Å. The polaron is bound by 5.2 meV, and its mass is 0.14.", "Holes, at Γ: the conductivity mass is 0.37, and α uses ⟨√m⟩² = 0.54. Summed over the polar modes, α is 0.43, and with a mean phonon of 24 meV the length √(ħ/2mω) is 17.1 Å. The polaron is bound by 10.4 meV, and its mass is 0.41. With the band's anisotropy, the coupling adds to the polaron's mass, to first order, as α = 0.71 would in a round band. By direction and band, the masses run from about 0.11 to 12 or more, so one mass stands for them only roughly.", "Each band within 0.12 eV of an edge is calculated out to 0.4 Å⁻¹ from it, and interpolated smoothly between the calculated directions. The conductivity mass is from the carriers' mean squared speed in those bands, by Boltzmann's weights. Their kT is set to two fifths of the phonons' energy, so that a parabolic band's current would be carried at that energy.", "For the coupling and the range of masses, a band is taken as a parabola in each direction, which understates α and the polaron's mass where it flattens further out. Where it doesn't reach the phonons' energy, the parabola is fitted where it comes nearest to that, and is rough. In the coupling, a split-off band counts by its Boltzmann factor at 300 K, or is left out if it's over 0.04 eV away and flat in some direction. A polaron's mass is the conductivity mass times the factor that Feynman's whole solution gives for the ellipsoid that best fits its band.", "With so narrow a calculated gap, ε∞ and a light band's mass can be far off, and the polarons' values with them."]}, "run_times": {"this_property": ["r²SCAN+rVV10 finite-difference Γ-point phonons with their ground state (6 atoms, 135 k-points): 48 s on 16 vCPUs (AMD EPYC).", "r²SCAN DFPT permittivity and Born charges with their ground state (6 atoms, 135 k-points, 135-point k-mesh for the density and further k-points of its own for the field's response): 32 s on 16 vCPUs (AMD EPYC).", "r²SCAN+rVV10 single point with band energies (6 atoms, 135 k-points, bands at 105 k-points): 8 s on 16 vCPUs (AMD EPYC).", "r²SCAN+rVV10 single point with band energies, 10 runs (6 atoms, 135 k-points): from 10 s (bands at 22 k-points) to 63 s (bands at 11 k-points) on 4 vCPUs, summing to 4.0 min.", "Together these used 40 vCPU-minutes."]}}